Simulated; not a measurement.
{"formula": "SrZn(CN2)2", "space_group": "Cmcm", "property": "Seebeck coefficient against doping and temperature", "of": {"carriers": "electrons"}, "method": {"name": "Boltzmann equation at a constant relaxation time, on HSE06's bands with spin–orbit coupling, as our own script fitted them to its levels and r²SCAN's", "program": "The DFT code and BoltzTraP2 26.3.1", "known_error": "In our only tests with gaps over 1 eV in r²SCAN, on three oxides and TiCoSb, whose gaps reach 2.2 eV, it fell short of all 14 measured coefficients, typically by a third. Our checks add no k-points between the lines that a note describes, so a value can occasionally be off by several times what they show, above all where many bands cross near an edge, as in a supercell."}, "notes": ["Each mass is that of one parabolic band with as many electrons and the same conductivity or Seebeck coefficient.", "The values without an axis are for grains of all orientations side by side.", "While one sign of carrier conducts, the coefficient depends on how the relaxation time changes with energy, and not on its length. The second set of values has scattering in proportion to the density of states, which in doped crystals missed measurements by more, nearly always falling short, and sometimes had the wrong sign.", "The highest power factor is sought among the dopings of 10¹⁷ to 10²¹ per cm³ that give the coefficient the carriers' own sign, and leave the Fermi level within 0.5 eV of the gap.", "Doping only moves the Fermi level in the static crystal's bands, which is crude at 10²¹ per cm³. Phonon drag and polarons are left out, and whether the crystal can be so doped or so heated isn't calculated.", "The remaining notes are on the crystal's structure and ground state.", "The gap in r²SCAN is typically 20 to 30% too narrow, by our tests."], "values": {"net_doping_per_cm3": [1e+18, 1e+19, 1e+20, 1e+21], "seebeck_coefficient_microvolt_per_K": {"300 K": [-519, -322, -137, -31], "600 K": [-598, -400, -207, -63], "900 K": [-647, -449, -254, -92]}, "seebeck_coefficient_with_scattering_by_density_of_states_microvolt_per_K": {"300 K": [-486, -290, -112, -15], "600 K": [-564, -366, -175, -32], "900 K": [-607, -409, -214, -51]}, "seebeck_coefficient_by_axis_microvolt_per_K": {"a": {"300 K": [-515, -318, -134, -27], "600 K": [-592, -394, -201, -55], "900 K": [-638, -440, -245, -83]}, "b": {"300 K": [-534, -336, null, null], "600 K": [-613, -415, null, null], "900 K": [null, null, null, null]}, "c": {"300 K": [-519, -322, -139, -34], "600 K": [-602, -404, -211, -68], "900 K": [-652, -454, -260, -100]}}, "conductivity_over_relaxation_time_1e18_per_ohm_m_s": {"300 K": [0.029, 0.29, 2.8, 25], "600 K": [0.028, 0.28, 2.8, 25], "900 K": [0.027, 0.27, 2.7, 24]}, "conductivity_over_relaxation_time_by_axis_1e18_per_ohm_m_s": {"a": {"300 K": [0.044, 0.44, 4.3, 32], "600 K": [0.041, 0.41, 4.0, 32], "900 K": [0.038, 0.38, 3.8, 31]}, "b": {"300 K": [0.0084, 0.085, 0.92, null], "600 K": [0.0092, 0.092, null, null], "900 K": [null, null, null, null]}, "c": {"300 K": [0.033, 0.33, 3.3, 31], "600 K": [0.033, 0.33, 3.3, 31], "900 K": [0.033, 0.33, 3.3, 31]}}, "fermi_level_above_the_conduction_band_bottom_eV": {"300 K": [-0.09, -0.03, 0.05, 0.31], "600 K": [-0.24, -0.12, 0.02, 0.3], "900 K": [-0.4, -0.22, -0.03, 0.29]}, "conductivity_mass_in_electron_masses": {"300 K": [0.99, 0.99, 0.99, 1.1], "600 K": [1.0, 1.0, 1.0, 1.1], "900 K": [1.0, 1.1, 1.1, 1.2]}, "seebeck_mass_in_electron_masses": {"300 K": [1.2, 1.2, 1.2, 1.0], "600 K": [1.1, 1.1, 1.1, 1.1], "900 K": [1.1, 1.1, 1.1, 1.1]}, "highest_power_factor_over_relaxation_time_1e10_W_per_m_K2_s": {"300 K": 5.3, "600 K": 13, "900 K": 22}, "doping_at_that_power_factor_per_cm3": {"300 K": 9e+19, "600 K": 2e+20, "900 K": 4e+20}, "seebeck_coefficient_at_that_power_factor_microvolt_per_K": {"300 K": -148, "600 K": -148, "900 K": -145}, "gap_of_these_bands_eV": 4.35}, "structure": {"cell": {"a": 3.601, "b": 19.968, "c": 6.367}, "sites": [["Sr", "4c", 0, 0.3783, 0.25], ["Zn", "4c", 0, 0.1199, 0.25], ["C", "4a", 0, 0, 0], ["C", "4c", 0, 0.7289, 0.25], ["N", "4c", 0, 0.6659, 0.25], ["N", "4c", 0, 0.7889, 0.25], ["N", "8f", 0, 0.0613, 0.506]], "relaxed_in": "r²SCAN", "starting_structure": "a calculated one from the Open Quantum Materials Database"}, "ground_state": {"method": "r²SCAN", "program": "dft", "energy_above_hull_meV_per_atom": 0, "magnetic_order": "none"}, "notes_on_the_results": {"notes": ["The bands are r²SCAN's, corrected by a fit to HSE06's own levels at 42 k-points. Near the edges the fit misses a point that is left out of it by about 1 meV, on average.", "The bands have a gap of 4.35 eV, against a gap of 3.45 eV in r²SCAN with spin–orbit coupling.", "Within 0.3 eV of their bottom, the conduction bands have minima at the zone-boundary point k = (0, 1, 0) (one valley) and at Γ (one valley, 0.17 eV higher). Here k is in the reciprocal axes of the conventional cell. Valleys with a barrier of under 15 meV between them count as one. Where two bands cross, the interpolation can make the crossing look like a valley.", "The sums count the calculated bands' states within 1.2 eV of the band edges, with BoltzTraP2's limit on the Fermi function's argument (fd._FD_XMAX) set to 60. For the second set, our script finds the mean squared velocity at each energy in bins of 0.005 meV, on up to eight randomly shifted k-meshes.", "BoltzTraP2 interpolated the bands from 249 k-points that symmetry leaves distinct, and misses further points near the edges by about 1 meV. The crystal's lattice planes lie up to 10.0 Å apart, so each k-point near a band edge was put on a line of 16 across the zone, at right angles to those planes. As a check, the sums were repeated with lines of half as many, and with a Fourier series that is smoother from one line to the next, each time with other random shifts. That changes the given tables of Seebeck coefficients and conductivities by 5% or less, with a coefficient's size taken as at least 86 μV/K and at most 500. Any that it changes by over 5%, or doesn't give, is null, as is an axis's coefficient wherever its conductivity is. So is any mass or power factor that rests on one, or itself changes by over 10%, or whose best doping isn't settled."]}, "run_times": {"this_property": ["r²SCAN+SOC single point with band energies, 3 runs (16 atoms, 40 k-points): from 10 s (bands at 12 k-points) to 28 s (bands at 83 k-points) on 16 vCPUs (AMD EPYC), summing to 53 s.", "Gaussian-process model of a hybrid's correction to the bands, 3 runs: 1 s each on 4 vCPUs (AMD EPYC), summing to 3 s.", "HSE06+SOC single point with band energies, 2 runs (16 atoms, 36 k-points, light settings): 86 s (bands at 12 k-points) and 89 s (bands at 18 k-points) on 16 vCPUs (AMD EPYC).", "r²SCAN+SOC single point with band energies, 2 runs (16 atoms, 40 k-points, bands at 81 k-points): 70 to 95 s each on 16 vCPUs (Intel Xeon).", "BoltzTraP2, band interpolation and Boltzmann transport, 3 runs (16 atoms, 9 bands): from 15 s (133 irreducible k-points) to 20 s (249 irreducible k-points) on 4 vCPUs (AMD EPYC), summing to 53 s.", "BoltzTraP2, band interpolation and search for valleys (16 atoms, 9 bands, 93 irreducible k-points): 3 s on 4 vCPUs (AMD EPYC).", "Together these used 1.8 vCPU-hours."]}}